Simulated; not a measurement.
{"formula": "Y2MnPt3Ga4", "space_group": "P-4m2", "property": "altermagnetism and spin splitting", "method": {"name": "r²SCAN", "program": "dft", "known_error": "Its classing of a given order agreed with a second analysis for all 137 antiferromagnets in our tests, so it is as sure as the calculated order and structure."}, "notes": ["In the calculated order, spins are opposed in half of the Mn–Mn pairs at 4.08 Å and in all at 5.77 Å. The real crystal's pattern can be another.", "The values leave out spin–orbit coupling.", "The remaining notes are on the crystal's structure and ground state.", "r²SCAN can give a metal moments that are too large, or that the real one lacks, and can choose the wrong order."], "structure": {"cell": {"a": 4.083, "c": 10.992}, "sites": [["Y", "2g", 0, 0.5, 0.2518], ["Mn", "1a", 0, 0, 0], ["Pt", "1b", 0.5, 0.5, 0], ["Pt", "2g", 0, 0.5, 0.6369], ["Ga", "1c", 0.5, 0.5, 0.5], ["Ga", "1d", 0, 0, 0.5], ["Ga", "2g", 0, 0.5, 0.8607]], "relaxed_in": "r²SCAN", "starting_structure": "a calculated one from the Alexandria database"}, "values": {"is_altermagnet": false, "largest_spin_moment_within_a_sphere_μB": 3.77}, "ground_state": {"method": "r²SCAN", "program": "dft", "energy_above_hull_meV_per_atom": 31, "magnetic_order": "antiferromagnetic"}, "notes_on_the_results": {"notes": ["It isn't an altermagnet, since a translation takes one spin's atoms to the other's, which makes the two spins' bands the same at every k-point. None of the orders that were searched is one."]}}